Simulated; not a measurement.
{"formula": "SrNi(SeO4)2", "space_group": "R-3", "property": "magnetic ground state among collinear orders", "method": {"name": "r²SCAN+U (U = 2.4 eV on Ni)", "program": "dft", "known_error": "On oxides and halides with a U in our tests, it told rightly whether a magnet has a net moment or is an antiferromagnet in 158 of 184, missed measured ordered moments by 0.3 μB on average, and gave an order to 10 of 11 that really have none. Its competing phases and elements may have used any of our builds. Put on one zero, their energies agreed within 0.13 meV per atom in nine of ten, but about one magnetic run in fifty ended in another state."}, "notes": ["The moments are spins alone, and a site's is that within a sphere whose radius is about 0.4 of its atom's shortest bond.", "In our tests on oxides of divalent Mn or Ni, the gap in r²SCAN with a U was mostly too narrow, by up to 1.8 eV."], "caution": "Some of these results are doubtful; see the notes after them.", "structure": {"cell": {"a": 4.925, "c": 21.7}, "sites": [["Sr", "3a", 0, 0, 0], ["Ni", "3b", 0, 0, 0.5], ["Se", "6c", 0, 0, 0.244], ["O", "6c", 0, 0, 0.32], ["O", "18f", 0.0028, 0.3239, 0.2234]], "relaxed_in": "r²SCAN+U (U = 2.4 eV on Ni)", "starting_structure": "a calculated one from the Alexandria database"}, "values": {"magnetic_order": "ferromagnetic", "kind_of_order_is_decided_in_this_method": false, "net_moment_μB_per_formula_unit": 2.0, "magnetisation_T": 0.15, "site_moments_μB": {"Ni": 1.73}, "list_of_orders": [{"order": "parallel spins", "energy_meV_per_magnetic_atom": 0}, {"order": "spins opposed in none of the Ni–Ni pairs at 4.93 Å and all at 7.77 Å", "energy_meV_per_magnetic_atom": 0.0}, {"order": "spins opposed in 2/3 of the Ni–Ni pairs at 4.93 Å and 1/3 at 7.77 Å", "energy_meV_per_magnetic_atom": 0.8}, {"order": "spins opposed in 2/3 of the Ni–Ni pairs at 4.93 Å and 2/3 at 7.77 Å", "energy_meV_per_magnetic_atom": 0.8}]}, "ground_state": {"method": "r²SCAN+U", "program": "dft", "energy_above_hull_meV_per_atom": 48}, "notes_on_the_results": {"notes": ["By their coarse meshes of k-points, the list's energies can be several meV off.", "The lowest orders that were compared lie within 1 meV per magnetic atom of each other, so in this method the crystal would order only below about 10 K, if at all, unless other pairs of spins couple more strongly.", "The magnetic order is undecided, since the lowest states are too close to rank with confidence. One of them has opposed spins and no net moment, and the values are for another.", "This is the lowest state found from five collinear starts. The list's distances and energies, per Ni, are from rougher runs with fewer k-points, on the structure relaxed from parallel spins. With the full k-points, and relaxed only where that promised a gain, the best other state lies within 0.1 meV per Ni of it. The gap depends on the order: in r²SCAN+U and on the same k-points, another state, with opposed spins and no net moment, has a gap that is 0.06 eV wider. The list leaves out the state without moments, which lies at +2856."]}}